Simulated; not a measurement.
{"step": "Ni(CH3)Cl* → NiCl* + CH3*", "face": "Ni₂Al₃(10-11)", "about": "Part of a network of reactions for the thermal atomic layer deposition of Ni2Al3 on itself. The slab was cut from the crystal at rev-vdW-DF2's lattice (a = 4.023, c = 4.895 Å), and is 8.5 Å thick, with its lowest 56% of atoms held and Al outermost. In rev-vdW-DF2 it had the lowest surface energy of 27 endings of 9 low-index faces that aren't polar, each in its smallest cell, at chemical potentials midway between those of the film's equilibria with its two neighbouring solids. In rev-vdW-DF2's tests of this slab with Cl, CO and an adatom, a finer k-mesh than the energies' moved an energy of adsorption by up to 0.01 eV (0.9%), a wider cell (where the site was the same) by 0.01 eV (0.9%), and more held layers by 0.04 eV (2.9%), where the percentages are of those energies' mean size.", "method": "Plane-wave PAW DFT in our DFT code. rev-vdW-DF2 made the structures and vibrations, from starts that learned potentials proposed, and r²SCAN+rVV10, optB88-vdW and RPBE are single points on those structures. optB88-vdW is close kin to rev-vdW-DF2, so their agreement shows little, and RPBE has no dispersion, so it binds large fragments too weakly. A star marks what is adsorbed. Each fragment is alone in its cell on a clean face, where a film that grows is crowded and rough. Energies are electronic, with no zero-point energy unless they say so. The slab is Al60Ni30, with its lowest 50 atoms held, in a cell of 1.21 nm² by 25 Å, with a dipole correction. Its k-mesh is 2×2 shifted for structures and 3×3 for energies, which are extrapolated from a Gaussian smearing of 0.2 eV. Each energy had a search for lower electronic states. rev-vdW-DF2's also tested for a magnet, and the other methods have spin only where it found one. Wavenumbers are with the slab held still, so by the reduced mass the stretch of a bond to one of its atoms is too low, by up to about half where that atom is much the lighter. Reactants and products are each at their lowest found, and apart, from runs that aren't among those timed here. Atoms count as bonded within 1.22 times the sum of their covalent radii plus 0.1 Å, and hollows of different stacking aren't told apart.", "search": "The learned potential PET-MAD began 18 scans and 40 guesses with the bonds half made, and refined the lowest, which it also tried at 24 other places. Another learned potential climbed from 32 copies of the lowest tops. DFT tried 3 of the lowest paths, and a lower one may exist. Moves between sites and conformers are taken to be faster than the step. One calculator jumped between all these structures, which is the likely cause of any warning on its trajectory's energy.", "known_errors": ["Against 15 barriers of small molecules on Ru, Rh, Ir and NiAl, derived from measurements (three are those of functionals that match molecular beams, one of them RPBE), the mean absolute error was 0.41 eV (46% of the mean size) in rev-vdW-DF2, 0.50 (55%) in r²SCAN+rVV10, 0.35 (39%) in optB88-vdW and 0.16 (18%) in RPBE. On average rev-vdW-DF2 put the 7 from the gas 0.56 eV (77%) too low, the 5 splittings on the surface 0.29 eV (31%) too low and the 3 recombinations 0.28 eV (22%) too high. In rev-vdW-DF2, 29 differences between them of over 0.2 eV (0.87 on average) were 58% off, and 86% had the right sign. So rev-vdW-DF2 missed our pass mark (0.2 eV and 25%, with differences under 50% off and 85% right in sign). RPBE met it. Trends between faces are barely tested. No measured case had a halogen, a precursor or a large ligand, or was on Mo or a silicide.", "In all 26 whole reactions that were checked against tabulated enthalpies (of metal halides, carbonyls and RuO₄), all four methods put the way from the gaseous precursor to the film too far uphill, by a mean 1.6 to 1.9 eV a molecule (47% to 57% of the mean size). Their spread doesn't show this error, and how it's shared among the steps is unknown.", "A random 162 steps were searched again on PET-MAD alone, about three times as hard and from another seed. In rev-vdW-DF2 its top was over 0.1 eV lower (about 14% of a typical barrier) in 24, and that much higher in 11. Only 10 of the lower ones were converged saddles that lead to the products, and those were at most 0.5 eV lower.", "As a test of the program alone, VASP made r²SCAN+rVV10 single points on the same structures for 1099 steps of smaller fragments without spin. Its barriers differed from our DFT code's by a mean 0.004 eV (0.6% of their mean size), and by at most 0.03."], "outcome": "The top is a saddle that was converged on DFT's forces, with a negative curvature along its mode. DFT relaxations from its two sides gave the structures before and after it. Those could stop at 0.05 eV/Å, so either may be a shelf and no true minimum.", "top_above_the_reactants_eV": {"rev-vdW-DF2": 0.25, "r²SCAN+rVV10": 0.33, "optB88-vdW": 0.24, "RPBE": 0.22, "range": "0.11 eV, 42% of their mean size (0.09 eV without RPBE)"}, "reaction_energy_eV": {"rev-vdW-DF2": -0.35, "r²SCAN+rVV10": -0.28, "optB88-vdW": -0.39, "RPBE": -0.42, "range": "0.14 eV, 39% of their mean size (0.11 eV without RPBE)", "signs": "agree"}, "rates": {"about": "By transition-state theory, at kT/h over the highest in free energy of the top and the two sides, with no tunnelling, diffusion or count of equivalent paths. Where two fragments meet, a constant is per site, and is to be multiplied by both coverages. The adsorbate's atoms vibrate harmonically on a rigid slab, with imaginary modes and those under 50 cm⁻¹ raised to that, which understates the entropy of what is loosely bound.", "°C": [200, 300, 400], "forward": {"rev-vdW-DF2_zero_point_change_to_the_top_eV": -0.01, "rev-vdW-DF2_prefactor_over_the_top_at_300_°C_per_s": "2.9e+12", "log10_rate_constant_per_s": {"rev-vdW-DF2": [9.9, 10.4, 10.7], "r²SCAN+rVV10": [9.1, 9.7, 10.1], "optB88-vdW": [10.1, 10.5, 10.8], "RPBE": [10.2, 10.6, 10.9], "range": [1.1, 0.9, 0.8], "range_without_RPBE": [1.0, 0.8, 0.7]}}, "backward": {"rev-vdW-DF2_zero_point_change_to_the_top_eV": -0.02, "rev-vdW-DF2_prefactor_over_the_top_at_300_°C_per_s": "1.1e+12", "log10_rate_constant_per_s": {"rev-vdW-DF2": [5.9, 6.9, 7.7], "r²SCAN+rVV10": [5.8, 6.9, 7.7], "optB88-vdW": [5.6, 6.7, 7.5], "RPBE": [5.4, 6.6, 7.4], "range": [0.5, 0.3, 0.3], "range_without_RPBE": [0.3, 0.2, 0.2]}}}, "in_rev-vdW-DF2": {"apart": {"Ni(CH3)Cl*": "Ni to 4 Al; C to 1 Al; Cl to 1 Al", "NiCl*": "Ni to 4 Al; Cl to 1 Al", "CH3*": "C to 1 Al"}, "along_the_path": {"before": {"eV_against_the_top_on_the_structures_mesh": -0.28, "parting_Ni1–C2_Å": 2.25, "bonded": "Ni to 4 Al; C to 1 Al; Cl to 1 Al"}, "top": {"eV_against_the_top_on_the_structures_mesh": 0.0, "parting_Ni1–C2_Å": 3.34, "bonded": "Ni to 4 Al; C to 2 Al; Cl to 1 Al"}, "after": {"eV_against_the_top_on_the_structures_mesh": -0.55, "parting_Ni1–C2_Å": 4.4, "bonded": "Ni to 4 Al; C to 1 Al; Cl to 1 Al"}}, "at_the_top": {"bonds_to_the_slab_Å": {"Ni1–Al(s)": [2.34, 2.35, 2.36, 2.42], "C2–Al(s)": [2.12, 2.46], "Cl6–Al(s)": [2.35]}, "own_bonds_Å": {"C2–H3": 1.1, "C2–H4": 1.13, "C2–H5": 1.1, "Ni1–Cl6": 2.27}, "bader_charge_e": -3.06, "bader_charges_e": {"Ni1": -1.52, "C2": -0.74, "H3": 0.01, "H4": -0.09, "H5": 0.01, "Cl6": -0.73}, "work_function_eV": {"clean": 3.87, "with_it": 4.09}, "largest_move_of_a_slab_atom_Å": 0.49, "wavenumbers_cm-1": "60 70 110 149 161 168 182 204 282 380 534 602 1217 1331 1391 2706 2915 2985", "structure_Å": "Ni1 0.00 0.00 1.46; C2 -0.86 -3.17 2.06; H3 -1.85 -3.10 2.55; H4 -0.66 -4.28 2.13; H5 -0.09 -2.73 2.71; Cl6 1.01 1.72 2.54; Al(s) -1.63 0.79 -0.03; Al(s) 1.48 -1.01 -0.08; Al(s) 0.98 1.71 0.19; Al(s) -1.02 -1.91 0.36; Al(s) -0.46 -4.56 0.06"}}, "doubts": ["Some of these results are doubtful; see the notes after them."], "notes_on_the_results": {"doubts": ["On a rigid slab the saddle has no imaginary mode, so its lowest one is left out of the rates."]}, "run_times": ["a search for a fragment's poses with the learned potential PET-MAD (96 atoms): 412 s on 16 vCPUs (Intel Xeon).", "a search for a step's saddles with the learned potential PET-MAD (96 atoms): 928 s on 16 vCPUs (AMD EPYC).", "rev-vdW-DF2 search for a saddle and its ends in our DFT code, with the learned potential PET-MAD choosing the steps, 2 runs (96 atoms): 759 to 1,503 s each on 16 vCPUs (AMD EPYC, Intel Xeon).", "rev-vdW-DF2 relaxation of a slab in our DFT code (90 atoms): 31 s on 16 vCPUs (AMD EPYC).", "rev-vdW-DF2 single point on a slab in our DFT code, with a search for lower electronic states, 3 runs (90 to 96 atoms): 43 to 773 s each on 16 vCPUs (Intel Xeon).", "r²SCAN+rVV10 single point on a slab in our DFT code, with a search for lower electronic states, 2 runs (90 to 96 atoms): 135 to 145 s each on 16 vCPUs (AMD EPYC).", "optB88-vdW single point on a slab in our DFT code, with a search for lower electronic states, 2 runs (90 to 96 atoms): 32 to 102 s each on 16 vCPUs (AMD EPYC, Intel Xeon).", "RPBE single point on a slab in our DFT code, with a search for lower electronic states, 2 runs (90 to 96 atoms): 42 to 47 s each on 16 vCPUs (AMD EPYC).", "searches for saddles and their ends with a learned potential, and not DFT (96 atoms): 37 s on one shared H100.", "rev-vdW-DF2 force constants of an adsorbate by finite differences in our DFT code (96 atoms): 640 s on 16 vCPUs (Intel Xeon)."]}